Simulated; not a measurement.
{"fragment": "CHCNH", "formula": "C2H2N", "face": "θ-CuAl₂(101)", "about": "Part of a network of reactions for the thermal atomic layer deposition of CuAl2 on itself. The slab was cut from the crystal at rev-vdW-DF2's lattice (a = 6.044, c = 4.870 Å), and is 6.3 Å thick, with its lowest 42% of atoms held and Al and Cu outermost. In rev-vdW-DF2 its surface energy is 20% above that of the lowest face that was tried, (001), at chemical potentials midway between those of the film's equilibria with its two neighbouring solids. In rev-vdW-DF2's tests of this slab with Cl, CO and an adatom, a finer k-mesh than the energies' moved an energy of adsorption by up to 0.03 eV (2.5%), a wider cell (where the site was the same) by 0.01 eV (1.1%), and more held layers by 0.11 eV (10.4%), where the percentages are of those energies' mean size. By rev-vdW-DF2's static energies this ending would take up more Al even at the film's Al-poor limit, so a lone fragment here binds to a face that would probably be partly covered. The film is taken to be this form of the crystal, though it may grow in another, or be amorphous.", "method": "Plane-wave PAW DFT. rev-vdW-DF2 made the structures and vibrations, from starts that learned potentials proposed, and r²SCAN+rVV10, optB88-vdW and RPBE are single points on those structures. optB88-vdW is close kin to rev-vdW-DF2, so their agreement shows little, and RPBE has no dispersion, so it binds large fragments too weakly. A star marks what is adsorbed. Each fragment is alone in its cell on a clean face, where a film that grows is crowded and rough. Energies are electronic, with no zero-point energy unless they say so. The slab is Al48Cu24, with its lowest 30 atoms held, in a cell of 1.41 nm² by 22.5 Å, with a dipole correction. Its k-mesh is 2×2 shifted for structures and 3×3 shifted for energies, which are extrapolated from a Gaussian smearing of 0.2 eV. Each energy had a search for lower electronic states. rev-vdW-DF2's also tested for a magnet, and the other methods have spin only where it found one. Free molecules and solids were relaxed in rev-vdW-DF2 too, in cells and meshes of their own, and each method has one cutoff for them and the slab. Atoms count as bonded within 1.22 times the sum of their covalent radii plus 0.1 Å, and hollows of different stacking aren't told apart. Wavenumbers are with the slab held still, so by the reduced mass the stretch of a bond to one of its atoms is too low, by up to about half where that atom is much the lighter.", "search": "The learned potential PET-MAD relaxed 112 starts, which were made by docking it at random sites. It then tried 64 changes to the lowest. Another learned potential relaxed 144 more starts. DFT relaxed 5 of the proposed structures.", "known_errors": ["Against 9 binding energies of H, O and small molecules on Ru, Rh and Ir, derived from measurements, the mean absolute error was 0.33 eV (29% of the mean size) in rev-vdW-DF2, 0.49 (43%) in r²SCAN+rVV10, 0.33 (29%) in optB88-vdW and 0.29 (25%) in RPBE. In rev-vdW-DF2, all of them were too strong. RPBE's error is mostly that of NH₃ and two alkanes, which it binds too weakly or not at all. In rev-vdW-DF2, 7 differences between them of over 0.2 eV (0.61 on average) were 25% off, and 100% had the right sign. So rev-vdW-DF2 missed our pass mark (0.2 eV and 25%, with differences under 50% off and 85% right in sign). Trends between faces are barely tested. No measured case had a halogen, a precursor or a large ligand, or was on Mo or a compound.", "A random 75 early fragments were searched again, about three times as hard and from another seed. In rev-vdW-DF2 that found a state over 0.1 eV lower (3% of a mean formation energy) in 6 of them, by at most 0.8 eV. The larger ones among them had had about 50 to 65 starts on PET-MAD, where later ones have 112."], "formation_energy_eV": {"reaction": "2 CH4(g) + NH3(g) → CHCNH* + 4.5 H2(g)", "rev-vdW-DF2": 2.99, "r²SCAN+rVV10": 3.2, "optB88-vdW": 2.93, "RPBE": 4.1, "range": "1.17 eV, 35% of their mean size (0.27 eV without RPBE)", "signs": "agree"}, "in_rev-vdW-DF2": {"bonded": "C to 2 Al and 1 Cu; C to 2 Al; N to 1 Al and 1 Cu", "bonds_to_the_slab_Å": {"C1–Al(s)": [2.11, 2.22], "C1–Cu(s)": [2.18], "C3–Al(s)": [2.08, 2.17], "N4–Al(s)": [1.96], "N4–Cu(s)": [2.14]}, "own_bonds_Å": {"C1–H2": 1.1, "C1–C3": 1.43, "C3–N4": 1.41, "N4–H5": 1.03}, "bader_charge_e": -2.41, "bader_charges_e": {"C1": -0.91, "H2": 0.03, "C3": -0.54, "N4": -1.35, "H5": 0.36}, "work_function_eV": {"clean": 4.6, "with_it": 4.27}, "d_band_centre_of_the_bonded_atoms_when_clean_eV": -3.3, "largest_move_of_a_slab_atom_Å": 0.49, "wavenumbers_cm-1": "245 267 311 331 397 470 611 727 806 919 1082 1203 1243 2939 3322", "poses_and_their_eV_above_it_on_the_structures_mesh": [["C to 2 Al and 1 Cu; C to 2 Al; N to 1 Al and 1 Cu", 0.0], ["C to 1 Al and 1 Cu (×2); N to 1 Al", 0.04], ["C to 1 Al and 1 Cu (×2); N to 1 Al", 0.13], ["C to 1 Al and 1 Cu; C to 1 Al; N to 1 Al", 0.29]], "structure_Å": "C1 0.00 0.00 0.71; H2 -0.04 0.09 1.81; C3 1.23 0.39 0.09; N4 2.38 0.79 0.81; H5 2.27 0.71 1.83; Al(s) -0.27 1.84 -0.50; Cu(s) -1.95 -0.01 -0.26; Al(s) -0.41 -1.94 0.00; Al(s) 1.85 0.03 -1.86; Cu(s) 4.00 -0.13 -0.24; Al(s) 2.83 2.49 -0.05"}, "run_times": ["a search for a fragment's poses with the learned potential PET-MAD (77 atoms): 571 s on 16 vCPUs (Intel Xeon).", "relaxations with a learned potential, and not DFT (77 atoms): 21 s on one shared H100.", "rev-vdW-DF2 relaxation of a slab, 6 runs (72 to 77 atoms): 48 to 151 s each on 16 vCPUs (AMD EPYC, Intel Xeon).", "rev-vdW-DF2 single point on a slab, with a search for lower electronic states, 4 runs (72 to 77 atoms): 18 to 276 s each on 16 vCPUs (AMD EPYC, Intel Xeon).", "r²SCAN+rVV10 single point on a slab, with a search for lower electronic states, 2 runs (72 to 77 atoms): 128 to 152 s each on 16 vCPUs (AMD EPYC, Intel Xeon).", "optB88-vdW single point on a slab, with a search for lower electronic states, 2 runs (72 to 77 atoms): 28 to 98 s each on 16 vCPUs (AMD EPYC).", "RPBE single point on a slab, with a search for lower electronic states, 2 runs (72 to 77 atoms): 21 to 49 s each on 16 vCPUs (AMD EPYC).", "rev-vdW-DF2 force constants of an adsorbate by finite differences in the DFT code (77 atoms): 383 s on 16 vCPUs (AMD EPYC)."]}